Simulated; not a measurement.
{"material": "amorphous Sb₂₁In₇Se₇₂", "family": "infrared chalcogenide glasses", "design": {"base": "Se", "second": "Sb", "second_percent": 21, "third": "In", "third_percent": 7, "fourth": null, "fourth_percent": 0}, "nominal_atomic_percent": {"In": 7.0, "Sb": 21.0, "Se": 72.0}, "method": "One cell of this glass. A learned potential (a NEP) made a melt of about 100 atoms at 1400 K. The DFT code then cooled it on r²SCAN+rVV10's own forces, from 1200 to 300 K at 14 K/ps under 0.3 GPa, at Γ, with large-core PAW datasets, a cutoff of 300 eV, a smearing of 0.15 eV, steps of 10 fs and a loose convergence of the electrons. It then relaxed the atoms and the volume at 0 K, with its usual datasets. One cell's values scatter about the glass's. The load was chosen to bring six trial glasses near their measured densities when a learned potential cooled them. So fast a quench leaves more disorder than a real glass has, and the composition may really crystallise or unmix. The DFT code calculated the cells in r²SCAN+rVV10 at Γ, without spin. A cell counts as relaxed if no force is over 0.15 eV/Å. A learned potential proposes how the ions follow a strain or a field, and directions in which it slides are pinned. That can leave one cell's modulus a fifth too high. The moduli are Voigt's averages, an upper bound. Neighbours are counted within 0.4 Å of the sum of their covalent radii but not across four-membered rings, and their means are over the atoms. The mean bond length averages each kind of bond's median. The formation energy is from the elements' crystals, in the same build and at the same cutoff but on their own k-meshes, with no correction. The electrons' responses are plain r²SCAN's. ε∞ and the Born charges are by perturbation theory, on a shifted 2×2×2 mesh. The spectrum is the DFT code's, of independent electrons on a 2×2×2 mesh, with the empty bands raised by HSE06's shift. Tauc's line is fitted where α is 100,000 to 400,000 per cm. The index is at 1550 nm, from that spectrum alone. The index leaves out the defects' absorption, below the Tauc gap or under 0.25 eV in r²SCAN. From that cut up to the foot of the range of Tauc's fit, or to 0.2 eV above the cut if that is higher, ε₂ is capped by a curve of Tauc's form, (1 − cut/E)², which is scaled to meet the spectrum there, so that ε₂ falls to zero with no step. That shape is a choice. The cut, and the share of ε₂ that the cap keeps, are the whole glass's. A nearly gapless cell's index can be a fifth from the others'.", "check_against_measurements": "None of these values has been checked against measurements.", "atoms_in_the_cell": {"In": 7, "Sb": 21, "Se": 72}, "density_g_per_cm3": 4.779, "youngs_modulus_gpa": null, "mean_coordination": 2.54, "mean_bond_length_angstrom": 2.573, "formation_energy_ev_per_atom": -0.163, "static_dielectric_constant": 13.889, "refractive_index": 2.814, "tauc_gap_ev": 1.672, "bulk_modulus_gpa": null, "shear_modulus_gpa": null, "electronic_dielectric_constant": 8.007, "hse06_gap_between_levels_at_gamma_ev": 1.389, "failures": [], "structure_relaxed_by_dft": {"cubic_cell_side_angstrom": 14.649, "positions_angstrom": {"In": [[5.453, 7.035, 2.664], [9.972, 10.088, 13.599], [4.907, 13.662, 9.811], [2.186, 2.509, 2.573], [1.6, 11.741, 10.037], [13.268, 0.652, 1.848], [13.679, 0.501, 5.144]], "Sb": [[10.504, 13.811, 14.227], [13.671, 11.152, 12.486], [6.963, 3.427, 2.468], [0.302, 8.299, 4.463], [5.377, 7.202, 10.029], [2.414, 8.601, 12.119], [7.577, 10.936, 1.775], [10.711, 3.243, 0.524], [5.858, 14.006, 6.085], [2.985, 13.746, 13.137], [3.586, 2.658, 11.153], [2.16, 0.845, 7.936], [9.452, 6.67, 1.64], [10.952, 5.972, 9.243], [1.957, 13.038, 2.594], [6.917, 6.385, 5.941], [2.357, 6.845, 7.877], [12.223, 1.665, 8.304], [8.978, 13.607, 3.757], [4.312, 4.554, 14.111], [12.035, 6.635, 13.697]], "Se": [[8.276, 9.214, 7.251], [9.518, 14.262, 10.619], [13.712, 10.043, 1.114], [13.732, 3.879, 8.54], [4.723, 2.613, 1.125], [1.013, 8.765, 0.849], [3.583, 4.501, 7.847], [2.42, 6.785, 5.082], [14.114, 12.2, 0.178], [7.466, 10.342, 12.965], [1.654, 0.42, 1.015], [1.563, 1.265, 10.424], [0.307, 4.048, 6.556], [7.899, 13.508, 1.345], [12.41, 6.871, 1.47], [7.855, 13.261, 7.556], [11.205, 10.614, 5.214], [8.402, 13.686, 12.634], [7.276, 3.411, 12.802], [11.214, 11.961, 12.19], [13.724, 0.85, 13.966], [0.582, 7.454, 13.569], [12.331, 11.893, 6.825], [2.83, 12.925, 8.07], [9.674, 5.707, 13.748], [5.092, 1.078, 8.032], [3.807, 11.757, 11.551], [5.713, 4.903, 8.806], [10.131, 10.262, 1.52], [11.434, 4.199, 11.156], [10.629, 1.064, 2.013], [13.417, 13.237, 3.422], [7.554, 0.882, 4.869], [2.201, 3.267, 13.251], [1.282, 4.826, 1.904], [9.935, 4.399, 2.81], [6.697, 8.196, 13.677], [1.085, 10.39, 5.854], [3.751, 8.512, 4.206], [14.158, 14.615, 7.712], [7.705, 7.826, 3.931], [8.014, 1.108, 9.666], [9.33, 5.33, 5.927], [3.12, 6.317, 11.042], [13.351, 7.32, 6.233], [13.439, 5.207, 5.139], [6.956, 5.525, 0.931], [14.063, 10.476, 7.515], [8.369, 2.198, 14.512], [4.548, 13.294, 2.258], [7.582, 11.48, 4.347], [8.696, 9.107, 9.564], [6.734, 11.962, 9.16], [4.365, 12.273, 0.146], [14.193, 2.494, 3.472], [2.045, 14.38, 4.873], [4.384, 8.413, 7.961], [13.385, 4.984, 12.21], [11.616, 1.163, 12.907], [9.693, 4.127, 7.918], [14.39, 13.146, 11.049], [0.964, 9.219, 10.091], [3.084, 6.137, 1.16], [10.389, 8.704, 6.286], [11.372, 1.536, 5.942], [8.417, 3.185, 10.775], [5.475, 4.722, 4.349], [4.981, 0.557, 12.105], [3.485, 1.58, 4.613], [8.627, 6.827, 10.13], [4.955, 8.678, 0.549], [11.548, 8.531, 12.146]]}}, "notes_on_the_results": {"why_null": "Values of youngs_modulus_gpa, bulk_modulus_gpa and shear_modulus_gpa that aren't known to be sound are left out."}, "run_times": ["melt and quench on a learned NEP in LAMMPS, and an anneal on PET-MAD-S 1.6, of which only 4 hot melts are used here, 6 runs (100 atoms): 1,085 to 1,540 s each on 4 vCPUs (AMD EPYC).", "r²SCAN+rVV10 dynamics in the DFT code, for one of a quench's four stages, 16 runs (100 atoms): 188 to 283 s each on one H100.", "r²SCAN+rVV10 relaxation, 4 runs (100 atoms): 471 to 572 s each on 8 vCPUs (Intel Xeon).", "r²SCAN optical spectrum and HSE06 levels in the DFT code, 4 runs (100 atoms): 132 to 189 s each on 16 vCPUs (AMD EPYC).", "r²SCAN+rVV10 elastic constants in the DFT code, with the ions' moves proposed by the learned potential PET-MAD-S 1.6, 4 runs (100 atoms): 160 to 429 s each on 16 vCPUs (AMD EPYC).", "r²SCAN response to a field in the DFT code, 4 runs (100 atoms): 21 to 32 s each on one H100.", "r²SCAN+rVV10 force constants in the DFT code, along moves proposed by the learned potential PET-MAD-S 1.6, 4 runs (100 atoms): 120 to 309 s each on 16 vCPUs (AMD EPYC, Intel Xeon)."]}